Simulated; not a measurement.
{"formula": "ZnSb", "space_group": "Pbca", "property": "relaxed structure and ground state", "method": {"name": "r²SCAN+D4", "program": "dft", "in_general": "The crystal is relaxed with density functional theory in a plane-wave PAW code, using r²SCAN+D4, with spin. That is r²SCAN, a meta-GGA functional, with the D4 correction for dispersion forces. DFT starts from a learned potential's guess (PET-MAD or PET-OMat) where that lies near the starting structure, and from the starting structure too where the guess goes far. A few collinear magnetic orders are tried wherever a moment survives, and the relaxation keeps the starting symmetry unless such an order lowers it. All this is at 0 K, for perfectly ordered crystals, without zero-point energy, spin–orbit coupling or a Hubbard U. D4 adds an attraction between pairs of atoms, whose strength goes by their elements, their numbers of neighbours and their estimated charges, and a term for triples. For many elements the pairs' strength can change abruptly with the number of neighbours, which put steps of up to 40 meV per atom in the energies of their measured crystals as we scaled the cells. Such steps turned up with Be, Na, Mg, K, Ca, Cr, Mn, Fe, Co, Ni, Rb, Sr, Tc, Ru, Pd, In, Sn, Cs, Ba, Eu, Re, Os, Tl and Pb, though seldom with some of them. Smaller ones, of up to about 7 meV per atom, also turned up with some of the other elements, most often Mo and W."}, "structure": {"cell": {"a": 6.188, "b": 7.694, "c": 8.096}, "sites": [["Zn", "8c", 0.0372, 0.1043, 0.127], ["Sb", "8c", 0.1421, 0.5836, 0.8912]], "relaxed_in": "r²SCAN+D4", "starting_structure": "a measured one from the Crystallography Open Database", "before_relaxation": {"space_group": "Pbca", "cell": {"a": 6.218, "b": 7.741, "c": 8.115}, "sites": [["Zn", "8c", 0.0461, 0.1115, 0.1327], ["Sb", "8c", 0.142, 0.5841, 0.8917]]}}, "values": {"volume_Å3_per_atom": 24.1, "density_g_per_cm3": 6.45, "formation_energy_eV_per_atom": -0.064, "band_gap_eV": 0.36, "least_direct_gap_eV": 0.7, "magnetic_order": "none"}, "measured": ["Measured at an unlisted temperature: a = 6.218 Å, b = 7.741 Å and c = 8.115 Å (Wyckoff, Crystal Structures, volume 1, 1963; COD 9008882). The relaxed volume is 1.3% smaller. In the measured cell, the relaxed fractional coordinates put every atom within 0.10 Å of its measured place."], "notes_on_the_results": {"notes": ["Relaxed ZnSb: space group Pbca, 16 atoms in the primitive cell, 24.10 Å³ per atom, 6.45 g/cm³", "Neighbours: Zn has 1 Zn at 2.65 Å and 4 Sb at 2.65 to 2.84 Å. Sb has 4 Zn at 2.65 to 2.84 Å and 1 Sb at 2.80 Å.", "Formation energy: −0.064 eV per atom, from hcp Zn (space group P6_3/mmc) and rhombohedral Sb (space group R-3m).", "Magnetism: no moments survive from a start with parallel spins.", "Band gap (r²SCAN+D4): 0.36 eV, indirect, from a point near k = (0.43, 0, 0) to a point near k = (0.27, 0.24, 0.12). At their nearest, the two edges' k-points lie 0.27 Å⁻¹ apart. The least direct gap is 0.70 eV, at a point near k = (0.47, 0, 0). Here k is in the reciprocal axes of the conventional cell."]}, "run_times": {"this_calculation": ["r²SCAN+D4 single point, 3 runs (16 atoms): from 21 s (128 k-points) to 43 s (24 k-points, spin-polarised) on 4 vCPUs, summing to 99 s.", "r²SCAN+D4 relaxation (16 atoms, 48 k-points, 6 steps): 25 s on 16 vCPUs (AMD EPYC).", "r²SCAN+D4 single point with band energies, 3 runs (16 atoms, 72 k-points): from 11 s (bands at 37 k-points) to 18 s (bands at 94 k-points) on 16 vCPUs, summing to 44 s.", "r²SCAN+D4 single point with band energies, 2 runs (16 atoms, 72 k-points, bands at 7 k-points): 16 s each on 4 vCPUs (AMD EPYC).", "Together these used 27 vCPU-minutes."]}}